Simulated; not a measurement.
{"formula": "Ge2SiSe6", "space_group": "C2/c", "property": "Bader charges", "method": {"name": "r²SCAN+rVV10, with Bader's analysis of the density", "program": "our DFT code", "known_error": "In our tests on over 100 crystals, our DFT code's and VASP's mean charges of an element differed by 0.01 e in the median, and by about 0.3 e at most, in perchlorates, where our DFT code's match a calculation with all the electrons."}, "notes": ["Sites are numbered by element in the order of the structure's list, and are given only where an element's atoms differ by 0.05 e or more.", "A Bader charge is not an oxidation state: in a salt it's usually smaller, and in an alloy it also counts how the atoms share the space.", "Our own script averages the atoms' charges, and gives any maximum of the density on a bond between two like atoms of a non-metal or metalloid to those atoms.", "The remaining notes are on the crystal's structure and ground state.", "The gap in r²SCAN+rVV10 is typically 20 to 30% too narrow, by our tests."], "values": {"mean_charges_e": {"Ge": 1.02, "Si": 2.18, "Se": -0.7}, "charges_of_unlike_sites_e": {"Se1": -0.79, "Se2": -0.81, "Se3": -0.5}, "mean_basin_volumes_Å3": {"Ge": 15.7, "Si": 8.8, "Se": 33.3}}, "structure": {"cell": {"a": 13.059, "b": 13.3, "c": 6.125, "beta": 115.54}, "sites": [["Ge", "8f", 0.2129, 0.0855, 0.3694], ["Si", "4e", 0, 0.301, 0.25], ["Se", "8f", 0.0974, 0.4013, 0.5819], ["Se", "8f", 0.1134, 0.2216, 0.1092], ["Se", "8f", 0.1529, 0.0737, 0.6799]], "relaxed_in": "r²SCAN+rVV10", "starting_structure": "a calculated one from the Alexandria database"}, "ground_state": {"method": "r²SCAN+rVV10", "program": "our DFT code", "energy_above_hull_meV_per_atom": 51, "magnetic_order": "none"}, "run_times": {"this_property": ["Our DFT code, r²SCAN+rVV10 single point with Bader charges (18 atoms, 90 k-points): 28 s on 16 vCPUs (AMD EPYC)."]}}